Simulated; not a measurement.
{"formula": "Rb2MgZnP2", "space_group": "Ibam", "property": "relaxed structure and formation energy", "method": {"name": "r²SCAN+rVV10", "program": "dft"}, "notes": ["A learned potential took the relaxation's first steps, and DFT finished it. No distortion of lower symmetry was looked for, except any that an order of spins or orbitals brings, so the crystal may be unstable against one.", "The hull is built from a list of measured and predicted phases of these elements, in the same method. Most of those were relaxed by a learned potential and then loosely by DFT, which in a few left the potential's cell as it was.", "Our list of phases has no other structure of this formula, so none was compared.", "The gap in r²SCAN+rVV10 is typically 20 to 30% too narrow, by our tests."], "structure": {"cell": {"a": 6.13, "b": 15.796, "c": 6.173}, "sites": [["Rb", "8j", 0.2449, 0.322, 0], ["Mg", "4a", 0, 0, 0.25], ["Zn", "4b", 0.5, 0, 0.25], ["P", "8j", 0.2393, 0.5865, 0]], "relaxed_in": "r²SCAN+rVV10", "before_relaxation": {"source": "a calculated one from the Alexandria database", "space_group": "Ibam", "cell": {"a": 6.187, "b": 16.366, "c": 6.232}, "sites": [["Rb", "8j", 0.2443, 0.3269, 0], ["Mg", "4a", 0, 0, 0.25], ["Zn", "4b", 0.5, 0, 0.25], ["P", "8j", 0.2402, 0.5849, 0]]}}, "values": {"formation_energy_eV_per_atom": -0.647, "energy_above_hull_meV_per_atom": 25, "cohesive_energy_eV_per_atom": 2.69, "band_gap_eV": 1.38, "gap_is_direct": false, "least_direct_gap_eV": 1.45, "density_g_per_cm3": 3.58, "volume_Å3_per_atom": 24.91, "magnetic_order": "none", "dimensions_of_bonding": 3, "is_polar": false, "nearest_neighbours_Å": {"Zn–P": 2.53, "Mg–P": 2.61, "Rb–P": 3.3}, "neighbours": {"Rb": "5 P at 3.30 to 3.72 Å, 2 Zn at 3.54 Å and 2 Mg at 3.57 Å [1 more P at 4.18 Å]", "Mg": "4 P at 2.61 Å and 2 Zn at 3.07 Å [MgP₄ tetrahedron, angles 104 to 117°]", "Zn": "4 P at 2.53 Å, 2 Mg at 3.07 Å and 2 Zn at 3.09 Å [ZnP₄ tetrahedron, angles 105 to 115°]", "P": "2 Zn at 2.53 Å, 2 Mg at 2.61 Å and 5 Rb at 3.30 to 3.72 Å"}, "shortest_distances_of_other_pairs_Å": {"Mg–Mg": 3.09, "Rb–Rb": 3.82}, "lowest_mixture_of_other_formulas": [{"formula": "RbMgP", "space_group": "P4/nmm", "share_of_atoms": 0.5, "formation_energy_eV_per_atom": -0.795, "structure_is_by_analogy": true}, {"formula": "RbZnP", "space_group": "P6_3/mmc", "share_of_atoms": 0.5, "formation_energy_eV_per_atom": -0.55, "structure_is_by_analogy": true}], "energy_above_that_mixture_meV_per_atom": 25}, "notes_on_the_results": {"notes": ["Through its 4 P, Mg shares edges with 2 Mg and 2 Zn, and corners with 4 Zn. Through its 4 P, Zn shares edges with 2 Mg and 2 Zn, and corners with 4 Mg. That count leaves out Rb.", "The strongest bonds, judged by their lengths, form a three-dimensional network, which would be layers without the Rb–P bonds of 3.72 Å or more.", "The formation energy is relative to bcc Rb, hcp Mg, hcp Zn and black P (measured enthalpies usually start from red P or else from white P, which lies higher).", "No moments survive from a start with parallel spins.", "The band gap is indirect, from the zone-boundary point k = (0, 1, 0) to Γ. The least direct gap lies at Γ. Here k is in the reciprocal axes of the conventional cell."], "on_the_method": {"known_error": "On compounds with a large volume per atom in our tests, it missed measured formation enthalpies by 0.06 eV per atom and volumes by 1.7% on average. Its competing phases and elements may have used any of our builds. Put on one zero, their energies agreed within 0.13 meV per atom in nine of ten, but about one magnetic run in fifty ended in another state."}}, "run_times": {"relaxation_and_ground_state": ["The learned potential PET-MAD, first guess at the structure, which DFT may not use (12 atoms): 15 s on 4 vCPUs (AMD EPYC).", "r²SCAN+rVV10 single point, 2 runs (12 atoms): 22 s (32 k-points, spin-polarised) and 25 s (144 k-points) on 4 vCPUs (Intel Xeon).", "r²SCAN+rVV10 relaxation (12 atoms, 32 k-points, 6 steps): 23 s on 4 vCPUs (Intel Xeon).", "r²SCAN+rVV10 single point with band energies (12 atoms, 32 k-points, bands at 60 k-points): 6 s on 16 vCPUs (Intel Xeon).", "r²SCAN+rVV10 single point with band energies, 3 runs (12 atoms, 32 k-points): from 8 s (bands at 7 k-points) to 11 s (bands at 5 k-points) on 4 vCPUs, summing to 30 s.", "Together these used 9.3 vCPU-minutes."]}}